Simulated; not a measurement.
{"formula": "ZrNbSi", "space_group": "I4/mmm", "property": "relaxed structure and formation energy", "method": {"name": "r²SCAN", "program": "dft", "known_error": "On alloys and other crystals with few anions or none in our tests, it missed measured formation enthalpies by 0.05 eV per atom and volumes by 1.5% on average. Its competing phases and elements may have used any of our builds. Put on one zero, their energies agreed within 0.13 meV per atom in nine of ten, but about one magnetic run in fifty ended in another state."}, "notes": ["A learned potential took the relaxation's first steps, and DFT finished it. No distortion of lower symmetry was looked for, except any that an order of spins or orbitals brings, so the crystal may be unstable against one.", "The hull is built from a list of measured and predicted phases of these elements, in the same method. Most of those were relaxed by a learned potential and then loosely by DFT, which in a few left the potential's cell as it was.", "In our tests the cohesive energies of 22 transition metals missed by 0.4 eV per atom on average, and a compound carries its elements' errors in proportion.", "The states at the Fermi level are averaged over about 0.1 eV.", "The formation energy is relative to ω-Zr (lower in r²SCAN than its usual form), bcc Nb and diamond Si."], "values": {"formation_energy_eV_per_atom": -0.804, "energy_above_hull_meV_per_atom": 6, "cohesive_energy_eV_per_atom": 6.4, "band_gap_eV": 0.0, "states_at_fermi_level_per_eV_per_atom": 0.45, "unenhanced_sommerfeld_coefficient_mJ_per_K2_per_mol_of_atoms": 1.06, "density_g_per_cm3": 6.48, "volume_Å3_per_atom": 18.12, "magnetic_order": "none", "dimensions_of_bonding": 3, "is_polar": false, "nearest_neighbours_Å": {"Nb–Nb": 2.71, "Nb–Si": 2.75, "Zr–Si": 2.79}, "neighbours": {"Zr": "5 Si at 2.79 Å, 4 Nb at 3.26 Å and 4 Zr at 3.45 Å", "Nb": "4 Nb at 2.71 Å, 4 Si at 2.75 Å and 4 Zr at 3.26 Å [distorted cuboctahedron]", "Si": "4 Nb at 2.75 Å and 5 Zr at 2.79 Å"}, "shortest_distances_of_other_pairs_Å": {"Si–Si": 3.83}, "lowest_mixture_of_other_formulas": [{"formula": "Zr2NbSi2", "space_group": "P4/mbm", "share_of_atoms": 0.833, "formation_energy_eV_per_atom": -0.91, "structure_is_from": "OQMD"}, {"formula": "Nb", "share_of_atoms": 0.167}], "energy_above_that_mixture_meV_per_atom": -45}, "structure": {"cell": {"a": 3.831, "c": 14.814}, "sites": [["Zr", "4e", 0, 0, 0.1778], ["Nb", "4c", 0, 0.5, 0], ["Si", "4e", 0, 0, 0.3665]], "relaxed_in": "r²SCAN", "before_relaxation": {"source": "a calculated one from the Alexandria database", "space_group": "I4/mmm", "cell": {"a": 3.842, "c": 14.848}, "sites": [["Zr", "4e", 0, 0, 0.1783], ["Nb", "4c", 0, 0.5, 0], ["Si", "4e", 0, 0, 0.3662]]}}, "notes_on_the_results": {"notes": ["The crystal lies 6 meV per atom above another structure of this formula, one from OQMD in space group Pnma. That structure has a formation energy of −0.809 eV per atom and 18.1 Å³ per atom, and is listed with 12 atoms in its primitive cell. On its own mesh of k-points, that structure's gap is zero in r²SCAN.", "No lower state came from starting with parallel or opposed spins."]}, "run_times": {"relaxation_and_ground_state": ["The learned potential PET-MAD, first guess at the structure, which DFT may not use (6 atoms): 11 s on 4 vCPUs (AMD EPYC).", "r²SCAN single point, 11 runs: from 3 s (6 atoms, 400 k-points, light settings) to 16 s (12 atoms, 196 k-points, spin-polarised, light settings) on 4 vCPUs (AMD EPYC), summing to 91 s.", "r²SCAN single point, 2 runs (12 atoms, spin-polarised, light settings): 8 s (200 k-points) and 15 s (288 k-points) on 16 vCPUs (AMD EPYC).", "r²SCAN relaxation (6 atoms, 400 k-points, 5 steps): 14 s on 4 vCPUs (Intel Xeon).", "r²SCAN single point with band energies (6 atoms, 400 k-points, bands at 184 k-points): 16 s on 4 vCPUs (AMD EPYC).", "Together these used 15 vCPU-minutes."]}}